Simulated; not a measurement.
{"material": "amorphous Fe₇₁B₂₁Si₈", "nominal_atomic_percent": {"B": 21.0, "Fe": 71.0, "Si": 8.0}, "how_its_cells_were_made": "The learned potential PET-OMat-S 1.0 cooled 4 melts of about 100 atoms (starting temperature 2500 to 2700 K) at 69 to 74 K/ps, with its pressure corrected to DFT's, to 45% of their starting temperature, and then to 300 K in a few ps. VASP, in r²SCAN at one k-point, with collinear spin from a ferromagnetic start, then relaxed each glass's atoms and volume at 0 K. So fast a quench leaves more disorder than a real glass has, and the composition may really crystallise or unmix.", "cell": "Number 2 of 4. One cell's values scatter about the glass's.", "atoms_in_the_cell": {"B": 22, "Fe": 73, "Si": 8}, "structure": {"method": "A learned potential's quench, relaxed in r²SCAN by VASP.", "cubic_cell_side_angstrom": 10.249, "positions_angstrom": {"B": [[5.88, 6.65, 0.5], [9.44, 5.73, 8.85], [9.18, 2.8, 2.89], [2.12, 6.63, 9.4], [1.5, 7.88, 6.3], [5.18, 3.51, 5.91], [8.17, 0.78, 5.08], [0.44, 3.38, 3.55], [2.23, 0.38, 1.24], [0.1, 2.84, 0.02], [6.85, 7.02, 4.45], [3.83, 3.39, 0.99], [7.58, 5.61, 5.27], [5.04, 9.83, 5.75], [4.33, 6.37, 1.38], [5.71, 4.22, 8.86], [3.26, 2.05, 8.49], [9.71, 8.6, 3.2], [7.92, 6.05, 3.4], [4.24, 9.17, 9.07], [7.26, 1.93, 7.67], [2.34, 3.51, 2.03]], "Fe": [[3.83, 0.42, 7.3], [4.99, 8.49, 7.26], [8.37, 0.35, 7.0], [4.99, 2.66, 4.07], [9.58, 9.59, 4.91], [3.41, 6.8, 6.29], [1.53, 0.18, 3.61], [7.88, 6.41, 1.14], [1.59, 5.05, 3.36], [0.81, 1.95, 2.06], [4.34, 6.62, 9.11], [9.21, 0.26, 2.48], [5.52, 4.63, 0.58], [1.27, 2.48, 8.05], [0.77, 6.65, 7.9], [8.6, 6.34, 7.03], [6.17, 8.42, 9.74], [5.15, 8.14, 4.45], [2.5, 0.23, 9.35], [5.34, 8.27, 1.8], [6.9, 2.5, 9.63], [4.49, 10.17, 0.67], [8.38, 10.14, 9.35], [5.98, 6.23, 2.64], [1.23, 8.0, 4.23], [3.04, 8.07, 0.34], [5.46, 5.32, 4.79], [2.17, 2.47, 0.16], [3.08, 8.99, 5.41], [1.49, 0.74, 6.07], [7.05, 4.2, 7.04], [2.54, 8.44, 8.01], [6.29, 6.78, 6.45], [6.2, 1.41, 5.82], [6.97, 0.09, 1.08], [3.5, 6.69, 3.65], [9.83, 4.3, 7.4], [7.06, 9.22, 5.42], [9.21, 4.55, 4.38], [4.68, 5.01, 7.22], [6.95, 5.89, 8.98], [7.54, 4.15, 2.28], [5.27, 2.55, 7.77], [10.01, 1.65, 4.44], [8.67, 2.58, 6.13], [0.06, 4.31, 1.59], [8.94, 7.27, 4.85], [0.82, 5.99, 5.55], [0.28, 0.73, 0.12], [7.56, 8.48, 3.02], [6.03, 0.28, 8.55], [9.81, 6.63, 2.69], [2.35, 2.64, 4.0], [8.73, 7.53, 9.25], [0.6, 8.66, 9.5], [0.92, 3.44, 5.65], [3.28, 2.67, 6.42], [3.52, 1.59, 2.26], [7.44, 1.6, 3.42], [8.61, 2.16, 1.03], [9.85, 8.56, 7.07], [0.98, 4.58, 9.38], [0.26, 6.56, 0.34], [4.19, 4.43, 2.72], [3.32, 9.19, 2.78], [3.53, 4.04, 9.08], [2.69, 5.29, 0.8], [8.62, 4.33, 10.02], [0.91, 9.13, 1.63], [5.85, 2.39, 1.73], [3.22, 4.67, 5.11], [4.59, 1.99, 9.99], [9.12, 2.27, 8.64]], "Si": [[5.54, 0.17, 3.03], [7.05, 3.57, 4.68], [7.41, 8.51, 7.68], [3.64, 0.85, 4.74], [8.95, 8.62, 1.0], [0.28, 0.29, 8.09], [2.15, 4.77, 7.28], [1.84, 7.09, 2.1]]}}, "density": {"method": "The volume that VASP's r²SCAN gave after the learned potential's quench.", "known_error": "Against 31 measured amorphous metals it was 3% high on average, and its root-mean-square error in a change was 9%.", "g_per_cm3": 7.0}}